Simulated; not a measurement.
{"formula": "MgHgCd2S4", "space_group": "I-42m", "property": "point defect", "of": {"defect": "Cd on Hg's site"}, "method": {"name": "r²SCAN+rVV10 supercell at one k-point, searched from several starting structures in PBEsol, corrected for its size, and set against HSE06's band edges", "program": "VASP 6.6.1, with our DFT code for the band edges and the permittivity, and pydefect 0.10.1 for the correction", "known_error": "This sort of defect wasn't checked systematically, but donors' levels deeper than 0.1 eV were 0.4 eV from measured ones on average, and anion vacancies' 0.6 eV; formation energies were 0.5 eV off for Schottky and Frenkel pairs, nearly all in halides, and a like calculation of neutral oxygen vacancies was 0.8 eV off."}, "notes": ["Charges from +2 to −2 were calculated, in a supercell of 48 atoms whose images lie 10.9 Å apart. There, at one mean-value k-point, away from Γ, VASP relaxed 14 defect structures with PBEsol, and then, with r²SCAN+rVV10, the best at each charge that the defect held. A relaxation stops, often at its first step in the second functional, once it is predicted to gain under 4 meV more in the first or 8 meV in the second, and that gain is counted. One that runs out of steps may have up to 50 meV left. The size correction (after Kumagai and Oba) uses a static permittivity of 9.7 to 10.7 by axis.", "An electron that might trap itself beside it wasn't sought. Only the nearest neighbours are listed, so longer bonds may be left out.", "The remaining notes are on the crystal's structure and ground state.", "The gap in r²SCAN+rVV10 is typically 20 to 30% too narrow, by our tests."], "caution": "Some of these results are doubtful; see the notes after them.", "values": {"host_band_gap_eV": 2.21, "stable_charges": [0], "transition_levels": [], "formation_energy_with_fermi_level_at_valence_band_top_eV": {"0": -0.1}, "formation_energy_with_fermi_level_in_mid_gap_eV": -0.1, "growth_for_these_energies": {"favours_the_defect": "most", "chemical_potentials_from_elements_at_0_K_eV": {"Cd": -1.09, "Hg": 0.0}, "in_equilibrium_with": ["the phases into which the crystal would decompose, in its place", "solid CdS from the Materials Project", "solid MgS from the Materials Project"]}}, "structure": {"cell": {"a": 5.8, "c": 11.644}, "sites": [["Mg", "2a", 0, 0, 0], ["Hg", "2b", 0, 0, 0.5], ["Cd", "4d", 0, 0.5, 0.25], ["S", "8i", 0.2409, 0.2409, 0.1227]], "relaxed_in": "r²SCAN+rVV10", "starting_structure": "a calculated one from the Alexandria database"}, "ground_state": {"method": "r²SCAN+rVV10", "program": "our DFT code", "energy_above_hull_meV_per_atom": 29, "magnetic_order": "none"}, "notes_on_the_results": {"notes": ["Aligned by the mean electrostatic potential, HSE06's valence-band top lies 0.38 eV below r²SCAN+rVV10's, and its conduction-band bottom 0.25 eV above r²SCAN+rVV10's, whose gap is 1.59 eV with the supercell's settings. These values leave out spin–orbit coupling, which hardly changes the ground state's gap. Unless it is said below, a deep level stays put while those edges move, so its depth changes by that edge's shift.", "The defect is neutral at every Fermi level, with no level in the gap.", "At a charge of 0, it has 4 S at 2.54 Å, where Hg had 4 S at 2.56 Å.", "These energies put the crystal 29 meV per atom above its competing phases of other formulas, which is within the functional's error, so it is taken as level with them, which narrows the chemical potentials' range or fixes them.", "With the Fermi level at the valence-band top, the formation energy is 0.96 eV at a charge of +2. By these runs that charge is never stable, and in a larger cell the defect may not keep it.", "When neutral it costs about nothing, so it mixes freely with the host."]}, "run_times": {"this_property": ["Our DFT code, r²SCAN single point, 2 runs (8 atoms): 6 s (75 k-points) and 14 s (200 k-points) on 4 vCPUs (Intel Xeon 6975P-C).", "Our DFT code, r²SCAN single point with band energies, 3 runs (8 atoms): from 8 s (75 k-points, bands at 3 k-points) to 12 s (75 k-points, bands at 49 k-points) on 4 vCPUs, summing to 30 s.", "Our DFT code, HSE06 single point (8 atoms, 75 k-points): 26 s on 16 vCPUs (AMD EPYC).", "Our DFT code, r²SCAN DFPT Γ-point phonons, permittivity and Born charges with their ground state (8 atoms, 75 k-points, further k-points of its own for the field's response): 33 s on 16 vCPUs (AMD EPYC).", "pydefect, finite-size charge corrections, 14 runs: 2 to 3 s each on 4 vCPUs, summing to 31 s.", "Its runs, timed or not, include those on the perfect crystal, and any on an element, but not those behind its hull of competing phases."]}}